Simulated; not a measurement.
{"series": "Selective deposition: each precursor, with no inhibitor, on two surfaces. The first is bare Ru(0001), and the second is 4H-SiC(0001), with one OH on each top Si atom", "what_changes": "the precursor", "about": "These values are gathered from the members' own records, and the series may have further members that aren't given here. A pair of members is compared in the methods that have both. The methods disagree on it if two put it in opposite orders, each by more than any stated margin, and it's otherwise too close to tell if one is within that margin. Signs are counted likewise. A percentage is null where the mean size is within the margin. Agreement between methods doesn't show that they're right.", "quantities": [{"quantity": "log₁₀ of the precursor's uptake on the first surface over that on the second, at 250 °C", "methods_and_checks": ["Plane-wave PAW DFT, on periodic slabs. Learned potentials quenched any glass and proposed the poses and paths, and r²SCAN+rVV10 refined the lowest, so it gives the structures, bond lengths and charges. The other functionals' energies are single points on those structures, with hybrids only where the slab has a gap. A lower pose or path may exist, and only a few sorts of first reaction were searched. Rates are by transition-state theory, with the precursor at 10 Pa, and some vibrations only estimated. They can't exceed the collisions, so methods that reach that limit agree whatever their barriers. The precursor's uptake is how often an empty site gains it for at least a second. Where the bound molecule stays that long, every collision is assumed to count, less any that a calculated saddle before that state turns back. Otherwise it's the collisions times the chance of its likeliest reaction that leaves its central atom there. It has a range where a product can fall back or carry that atom off, or where the whole molecule, if it ignored its neighbours, would fill most sites but leaves within a second, as the further step that uses that state up takes a second or no time. Where r²SCAN+rVV10 has a by-product leave within that second, its calculated exit is the further step, and gives no range. A method that gives a member such a range has no value for it, so the tallies leave it out, and can overstate the agreement. An H that splits off on a metal is assumed not to return. rev-vdW-DF2 and optB88-vdW are close kin, so their agreement shows little. A star marks what is bound to the surface, and ·H a molecule or ligand that has taken up a hydrogen. This method's transition states missed our check against measurements: r²SCAN+rVV10 put 18 of 19, mostly of small molecules on silicon and metals, lower against the gas than experiments do, and was off by 0.38 eV on average (76% of their mean size, or 3.7 decades in a rate at 250 °C), and rev-vdW-DF2 by 0.30 eV (59%). A second check judged r²SCAN+rVV10's mean errors by pass marks that we fixed beforehand. Its measurements are mostly of small molecules, and its desorptions mostly of weakly bound ones, near 200 K. The 55 free-energy barriers to desorption from metals were 22% off, mostly too high, which passes, but is no better than guessing one value for all (rev-vdW-DF2 was 30% off, mostly too low, and misses). Without Au and Ag r²SCAN+rVV10's error is 32%, which would miss. The 31 on bare oxides and graphite were 18% off, which passes (rev-vdW-DF2 was 29% off, and misses). The 20 prefactors of desorption were 1.5 decades off, mostly too high, which only just passes, but is no better than guessing one value for all. The 16 free-energy barriers to a first reaction on metals were 26% off, mostly too low, which misses (rev-vdW-DF2 was 26% off, mostly too low, and misses). The 14 free-energy barriers to a layer's decomposition on metals were 51% off, mostly too high, which misses, and is no better than guessing one value for all (rev-vdW-DF2 was 50% off, and misses). The worst was four times too high, in a perfect layer that left its fragments no free site, and 3 more layers gave no value. The 10 chances that a precursor reacts at a collision were 4.2 decades off, too high in 8, which misses, and is no better than guessing one value for all (rev-vdW-DF2 was 4.0 decades off, too high in 8, and misses). About half of those references are our estimates from the dose that saturates a face, whereas the calculation is for its best site. The 12 chances that H₂ or CH₄ reacts at a collision with a metal were 1.6 decades off, too high in 12, which passes (rev-vdW-DF2 was 1.0 decades off, too high in 10, and passes). The 43 full layers' densities were 27% off, which misses. On metals the outcome was right for 42 of 43 molecules that react on heating, and 18 of 27 that leave whole, which misses. Another 5 of its slowest cases hadn't ended. No rate was checked for a precursor of Mo, Ru or Hf, on a native oxide, or for any precursor on a layer. Such calculations failed our test of whether they predict a measured selectivity. A kinetic rule, which we fixed beforehand, turned their energies into a call of growth on one surface, on the other, or with no selectivity. It was right for 22 of 50 published cases (44%), where always saying “no selectivity” is right for 25. Of the 25 selective cases it got 6 and had 3 backwards, and it called 9 of the other 25 selective. Where all the functionals agreed it was right for 19 of 38. On 24 further cases it got 11, as does that same guess. This tests the slabs, the energies and that rule together, and says nothing of any one energy's accuracy. The simpler comparisons of rates that are given here weren't tested themselves, and neither they nor the methods' agreement should be read as a forecast of whether or where a film grows. Each surface is one small, ideal patch, which is taken to stay as it is. A rate is that of the most reactive site that was found, however scarce, so a face with few such sites can seem as reactive as one with many. Steps, grain boundaries, dirt, later reactions, the precursor's decomposition in the gas and the growth of nuclei are left out, so a ratio of first steps' rates isn't a film's selectivity."], "members": [{"member": "Ru(EtCp)₂ [bis(ethylcyclopentadienyl)ruthenium]", "note": "By r²SCAN+rVV10, on Ru(0001) the precursor binds by 3.2 eV and stays, and is assumed to be taken up at every collision, which is an upper limit, as any barrier on its way in is left out. On Ru(0001) its bound state already has a bond far longer than in the gas, and so is partly reacted. On hydroxylated SiC the precursor is taken up by reacting (O–H* + Ru(EtCp)₂ → O–Ru(EtCp)* + EtCpH), at under 10^-10 s⁻¹. On hydroxylated SiC part of that reaction's way has no calculated top, so the rate may be too high. Its calculated uptake is at least tenfold faster on Ru(0001) by all 3 methods. Its binding on Ru(0001) has these doubts. The bound molecule comes within 2.3 Å of its periodic image, so its energy includes that contact. The bound molecule has a bond far longer than in the gas (Ru–C, by 114%), so it's only loosely called whole. Its binding, and the barriers that count from it, are those of a molecule that has already opened or partly come apart. Its reaction on hydroxylated SiC has these doubts. A stretch of its way has no located saddle, and a higher one may lie there. One of its bonds parts where no saddle was located, so its saddle is that of another stage. On its path the molecule comes near its periodic image, so the values include that contact.", "r²SCAN+rVV10": 26.3, "rev-vdW-DF2": 27.0, "optB88-vdW": 22.9}, {"member": "Ru(PhEt)(Et-chd) [(1-ethyl-1,4-cyclohexadiene)(ethylbenzene)ruthenium]", "note": "By r²SCAN+rVV10, on Ru(0001) the precursor binds by 3.4 eV and stays, and is assumed to be taken up at every collision, which is an upper limit, as any barrier on its way in is left out. On Ru(0001) its bound state already has a bond far longer than in the gas, and so is partly reacted. On hydroxylated SiC the precursor is taken up by reacting (Ru(PhEt)(Et-chd) → Ru(PhEt)* + Et-chd, with further changes of bonds), at under 10^-10 s⁻¹. On hydroxylated SiC the top is no saddle, so the rate is rough. On hydroxylated SiC that reaction may have an easier way than the one that is given, so the rate may be too low. Its calculated uptake is at least tenfold faster on Ru(0001) by all 3 methods. Its binding on Ru(0001) has these doubts. The bound molecule comes within 2.3 Å of its periodic image, so its energy includes that contact. The bound molecule has a bond far longer than in the gas (Ru–C, by 91%), so it's only loosely called whole. Its binding, and the barriers that count from it, are those of a molecule that has already opened or partly come apart. Its binding on hydroxylated SiC has these doubts. The bound molecule comes within 2.6 Å of its periodic image, so its energy includes that contact. Its reaction on hydroxylated SiC has these doubts. Its top is no saddle, but a structure on the way that stands in for one, so it's rough. Bonds other than its own changed too, and the energies include that."}, {"member": "Ru(tmm)(CO)₃ [tricarbonyl(trimethylenemethane)ruthenium]", "note": "By r²SCAN+rVV10, on Ru(0001) the precursor binds by 4.2 eV and stays, and is assumed to be taken up at every collision, which is an upper limit, as any barrier on its way in is left out. On Ru(0001) its bound state already has a bond far longer than in the gas, and so is partly reacted. On hydroxylated SiC the precursor is taken up by reacting (Ru(tmm)(CO)₃ → Ru(tmm)(CO)₂* + CO), at under 10^-10 s⁻¹. On hydroxylated SiC part of that reaction's way has no calculated top, so the rate may be too high. Its calculated uptake is at least tenfold faster on Ru(0001) by all 3 methods. Its binding on Ru(0001) has these doubts. The bound molecule has a bond far longer than in the gas (Ru–C, by 61%), so it's only loosely called whole. Its binding, and the barriers that count from it, are those of a molecule that has already opened or partly come apart. Its reaction on hydroxylated SiC has these doubts. Its saddle is that of one stage of the reaction, and wasn't joined to the reactants and the product, so a higher one may lie on the way.", "r²SCAN+rVV10": 17.8, "rev-vdW-DF2": 19.0, "optB88-vdW": 15.8}, {"member": "RuO₄ [ruthenium tetroxide]", "note": "By r²SCAN+rVV10, on Ru(0001) the precursor binds by 4.8 eV and stays, and is assumed to be taken up at every collision, which is an upper limit, as any barrier on its way in is left out. On hydroxylated SiC the precursor is taken up by reacting (O–H* + RuO₄ → O–RuO₃(OH)*), at under 10^-10 s⁻¹, or at about 10^-9 s⁻¹ if that product, which can fall back, is used up at once. On hydroxylated SiC part of that reaction's way has no calculated top, so the rate may be too high. On hydroxylated SiC that reaction may have an easier way than the one that is given, so the rate may be too low. Its calculated uptake is at least tenfold faster on Ru(0001) by all 3 methods. Its binding on Ru(0001) has these doubts. The search for poses also met a reacted state (RuO₄ → RuO₂* + O* + O*) at about -6.7 eV in r²SCAN+rVV10, below the bound molecule and every product on the surface that is given. No path to it is given, so the molecule may be held more firmly than these values and rates suggest. One of its paths starts from a minimum at about -5.3 eV in r²SCAN+rVV10, which lies below the bound molecule but wasn't counted as whole. A molecule that settles there is held more firmly, and may face higher barriers, than is given. Its binding on hydroxylated SiC has these doubts. In r²SCAN+rVV10 the bound molecule closes the slab's gap, so part of an electron has probably moved between them, and the binding may depend more than usual on the cell and the functional. Its reaction on hydroxylated SiC has these doubts. A stretch of its way has no located saddle, and a higher one may lie there. "}]}, {"quantity": "the precursor's binding energy on the first clean surface less that on the second, in eV, which is negative where the first binds it more strongly", "methods_and_checks": ["Plane-wave PAW DFT, on periodic slabs. Learned potentials quenched any glass and proposed the poses and paths, and r²SCAN+rVV10 refined the lowest, so it gives the structures, bond lengths and charges. The other functionals' energies are single points on those structures, with hybrids only where the slab has a gap. A lower pose or path may exist, and only a few sorts of first reaction were searched. This method's transition states missed our check against measurements: r²SCAN+rVV10 put 18 of 19, mostly of small molecules on silicon and metals, lower against the gas than experiments do, and was off by 0.38 eV on average (76% of their mean size, or 3.7 decades in a rate at 250 °C), and rev-vdW-DF2 by 0.30 eV (59%). A second check judged r²SCAN+rVV10's mean errors by pass marks that we fixed beforehand. Its measurements are mostly of small molecules, and its desorptions mostly of weakly bound ones, near 200 K. The 55 free-energy barriers to desorption from metals were 22% off, mostly too high, which passes, but is no better than guessing one value for all (rev-vdW-DF2 was 30% off, mostly too low, and misses). Without Au and Ag r²SCAN+rVV10's error is 32%, which would miss. The 31 on bare oxides and graphite were 18% off, which passes (rev-vdW-DF2 was 29% off, and misses). The 20 prefactors of desorption were 1.5 decades off, mostly too high, which only just passes, but is no better than guessing one value for all. The 16 free-energy barriers to a first reaction on metals were 26% off, mostly too low, which misses (rev-vdW-DF2 was 26% off, mostly too low, and misses). The 14 free-energy barriers to a layer's decomposition on metals were 51% off, mostly too high, which misses, and is no better than guessing one value for all (rev-vdW-DF2 was 50% off, and misses). The worst was four times too high, in a perfect layer that left its fragments no free site, and 3 more layers gave no value. The 10 chances that a precursor reacts at a collision were 4.2 decades off, too high in 8, which misses, and is no better than guessing one value for all (rev-vdW-DF2 was 4.0 decades off, too high in 8, and misses). About half of those references are our estimates from the dose that saturates a face, whereas the calculation is for its best site. The 12 chances that H₂ or CH₄ reacts at a collision with a metal were 1.6 decades off, too high in 12, which passes (rev-vdW-DF2 was 1.0 decades off, too high in 10, and passes). The 43 full layers' densities were 27% off, which misses. On metals the outcome was right for 42 of 43 molecules that react on heating, and 18 of 27 that leave whole, which misses. Another 5 of its slowest cases hadn't ended. No rate was checked for a precursor of Mo, Ru or Hf, on a native oxide, or for any precursor on a layer. These are calculated steps on ideal slabs, and no forecast of whether or where a film grows, even where the methods agree. A rule that we built on such steps called 22 of 50 published cases of selective deposition rightly (44%), where always saying “no selectivity” gets 25."], "members": [{"member": "Ru(EtCp)₂ [bis(ethylcyclopentadienyl)ruthenium]", "note": "Its binding on Ru(0001) has these doubts. The bound molecule comes within 2.3 Å of its periodic image, so its energy includes that contact. The bound molecule has a bond far longer than in the gas (Ru–C, by 114%), so it's only loosely called whole. Its binding, and the barriers that count from it, are those of a molecule that has already opened or partly come apart.", "r²SCAN+rVV10": -2.36, "rev-vdW-DF2": -2.0, "optB88-vdW": -1.6}, {"member": "Ru(PhEt)(Et-chd) [(1-ethyl-1,4-cyclohexadiene)(ethylbenzene)ruthenium]", "note": "Its binding on Ru(0001) has these doubts. The bound molecule comes within 2.3 Å of its periodic image, so its energy includes that contact. The bound molecule has a bond far longer than in the gas (Ru–C, by 91%), so it's only loosely called whole. Its binding, and the barriers that count from it, are those of a molecule that has already opened or partly come apart. Its binding on hydroxylated SiC has these doubts. The bound molecule comes within 2.6 Å of its periodic image, so its energy includes that contact. ", "r²SCAN+rVV10": -2.5, "rev-vdW-DF2": -2.05, "optB88-vdW": -1.65}, {"member": "Ru(tmm)(CO)₃ [tricarbonyl(trimethylenemethane)ruthenium]", "note": "Its binding on Ru(0001) has these doubts. The bound molecule has a bond far longer than in the gas (Ru–C, by 61%), so it's only loosely called whole. Its binding, and the barriers that count from it, are those of a molecule that has already opened or partly come apart.", "r²SCAN+rVV10": -3.68, "rev-vdW-DF2": -3.14, "optB88-vdW": -2.61}, {"member": "RuO₄ [ruthenium tetroxide]", "note": "Its binding on Ru(0001) has these doubts. The search for poses also met a reacted state (RuO₄ → RuO₂* + O* + O*) at about -6.7 eV in r²SCAN+rVV10, below the bound molecule and every product on the surface that is given. No path to it is given, so the molecule may be held more firmly than these values and rates suggest. One of its paths starts from a minimum at about -5.3 eV in r²SCAN+rVV10, which lies below the bound molecule but wasn't counted as whole. A molecule that settles there is held more firmly, and may face higher barriers, than is given. Its binding on hydroxylated SiC has these doubts. In r²SCAN+rVV10 the bound molecule closes the slab's gap, so part of an electron has probably moved between them, and the binding may depend more than usual on the cell and the functional.", "r²SCAN+rVV10": -4.37, "rev-vdW-DF2": -3.81, "optB88-vdW": -3.75}]}]}